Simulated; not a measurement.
{"property": "adsorption energy", "adsorbate": "SiMe3(NC4H8)", "adsorbate_name": "trimethyl(pyrrolidino)silane", "adsorbate_formula": "C7H17NSi", "surface": "α-cristobalite SiO₂(101) with 4.9 single silanols per nm²", "series": ["Adsorption of trimethylsilyl compounds, Me3SiX, on α-cristobalite SiO₂(101) with 4.9 single silanols per nm², changing the group X", "Adsorption of SiMe3(NC4H8) on hydroxylated crystalline oxides, changing the oxide", "Adsorption of SiMe3(NC4H8) on the metals, nitrides and oxides that meet in selective deposition, changing the surface"], "definition": "The energy of the slab with one adsorbate, less those of the relaxed clean slab and the free adsorbate, so that a negative one means binding. It has no zero-point, thermal or spin–orbit term.", "method": "Plane-wave PAW DFT, with a dipole correction and Gaussian smearing of 0.01 eV, extrapolated to none. r²SCAN+rVV10 relaxed the slabs at a cutoff of 570 eV with the Γ point. rev-vdW-DF2, RPBE-D3, HSE06-D3 and ωB97M-V are self-consistent single points on those structures, at 510 eV (570 for ωB97M-V). D3 is the dftd3 library's, with zero damping for RPBE and Becke–Johnson damping for HSE06. The free adsorbate is in a box, at Γ, relaxed from a conformer that the learned potential OrbMol chose. The DFT code's cutoffs are the middle of a smooth edge, and its single points have its search for lower electronic states. The slab's runs have no spin, and that with the adsorbate was tested for a magnetic state.", "slab": "The slab was cut from the bulk crystal, with two sheets of tetrahedra. Its lowest layers are held at the bulk's places, and their cut bonds are capped with H. Its top was annealed with the learned potential PET-MAD-S 1.6, and r²SCAN+rVV10 then chose among several forms. Its cell has 64 O, 32 Si and 16 H, and one adsorbate on one side, which is 0.61 per nm².", "search": "The learned potential PET-MAD with D3 and another learned potential proposed poses from 240 starts and 48 further moves. DFT took a few steps in 10 trials, and went on to relax 5. The search was for the whole molecule, and didn't look for its reactions, whose products may lie much lower. Starts were put in contact, so a barrier may lie between the gas and a structure here.", "known_errors": "Against 14 measured energies of small molecules on hydroxylated silica, r²SCAN+rVV10 failed our check. It missed them by 0.51 eV on average (95% of their mean), mostly binding too strongly, and changes between like cases by 0.30 eV (326%). The other methods' errors in the energies were 83% in rev-vdW-DF2, 78% in RPBE-D3, 101% in HSE06-D3 and 93% in ωB97M-V. All but one of those cases set a powder against the best site of a small patch of glass, which has deep hollows and strained Si. They leave out additions across a Si–O bond, by a rule made after the first results. On quartz, the one crystal, r²SCAN+rVV10's error was 5%. None of those adsorbates had Si. In 76 adsorptions of molecules on silicon and, less often, its oxide and nitride, mostly weak ones, the mean differences from our values corrected to CCSD(T) were 8% (0.05 eV) for r²SCAN+rVV10, 10% for rev-vdW-DF2, 12% for ωB97M-V, 15% for RPBE-D3 and 17% for HSE06-D3. In 70 random cases, two searches that were at least as thorough as this one differed by over 0.05 eV in five (by up to 1.2 eV, or about 50%), and in a sixth only one of them found a minimum with the molecule whole. So a lower structure is missed in a few per cent or more. In 25 cases, 1.3 to 2 times the area moved the energy by 0.02 eV on average (1%), and 0.19 at most. In 27 cases on nine crystalline faces, a slab half as thick again moved it by 0.01 eV on average (1%) and 0.08 at most, but on rutile TiO₂(110) the thickness moved it by up to 0.3 eV (12%).", "notes": ["Relaxed again without the slab, the molecule ended 0.01 eV below its first form in r²SCAN+rVV10, and the energies count from that lower one, which needn't be the lower in the other functionals."], "adsorption_energy_eV": {"r²SCAN+rVV10": -1.08, "rev-vdW-DF2": -1.01, "RPBE-D3": -1.04, "HSE06-D3": -1.1, "ωB97M-V": -1.03}, "agreement": "The 5 functionals agree on the sign. They span 0.09 eV, or 8% of r²SCAN+rVV10's value.", "log10_of_the_desorption_rate_per_s": {"about": "Only an estimate, which takes the binding energy for the barrier. Its prefactor of 1e16 per second is assumed, and could be off by two or three powers of ten. Each 0.1 eV of error in the energy is about another, and r²SCAN+rVV10 mostly binds too strongly, so the true rate is probably higher, and may lie outside the range. A reaction may come first.", "150 °C": {"r²SCAN+rVV10": 3, "range_over_the_functionals": [3, 4]}, "300 °C": {"r²SCAN+rVV10": 7, "range_over_the_functionals": [6, 7]}}, "in_r²SCAN+rVV10": {"geometry": {"about": "A bond here is a distance within 0.4 Å of the sum of two covalent radii, or 0.3 Å with H.", "binding": "No atom of it is within bonding distance of the surface. It accepts 1 hydrogen bond.", "hydrogen_bonds_ang": [{"surface O–H···N": 1.52}], "height_of_its_lowest_C_over_the_outermost_O_ang": 1.08, "its_most_changed_bonds_free_and_adsorbed_ang": {"Si–N": [[1.724, 1.771]], "C–N": [[1.47, 1.495], [1.464, 1.486]], "Si–C": [[1.869, 1.858], [1.877, 1.87], [1.868, 1.862]]}, "largest_move_in_the_slab_but_for_H_ang": {"O": 0.31}, "shortest_distance_to_its_periodic_images_ang": 5.9}, "parts_of_the_energy_eV": {"straining_the_slab": 0.33, "straining_the_adsorbate": 0.07, "between_its_periodic_images_without_the_slab": 0.0, "joining_the_two_in_those_shapes": -1.48}, "rVV10's_term_within_the_whole_eV": -0.44, "bader_charges_e": {"net_on_the_adsorbate's_atoms": 0.13, "at_its_closest_bonds_before_and_after": {"surface H (which had bonds to 1 O)": [0.62, 0.62], "adsorbate N (which had bonds to 2 C and 1 Si)": [-1.51, -1.45]}}, "dipole_of_the_free_adsorbate_debye": 0.62, "shift_of_the_vacuum_level_on_adsorption_eV": -0.56, "other_relaxed_structures": [{"binding": "No atom of it is within bonding distance of the surface. It accepts 1 hydrogen bond.", "energy_from_the_same_zero_eV": -1.05}, {"binding": "No atom of it is within bonding distance of the surface, and it has no ordinary hydrogen bond.", "energy_from_the_same_zero_eV": -0.61}], "structure": {"about": "In Å, from the slab's nearest atom, with z along the outward normal.", "cell_ang": [[12.857, 0.0, 0.0], [-2.052, 12.692, 0.0], [0.0, 0.0, 32.0]], "adsorbate": ["Si -1.73 -1.11 1.68", "C -2.90 0.27 1.24", "H -2.66 0.68 0.25", "H -3.93 -0.09 1.20", "H -2.86 1.09 1.96", "C -1.92 -2.57 0.55", "H -1.77 -2.30 -0.50", "H -1.23 -3.38 0.79", "H -2.94 -2.97 0.63", "C -1.97 -1.64 3.46", "H -2.96 -2.06 3.59", "H -1.25 -2.41 3.75", "H -1.86 -0.80 4.15", "C 1.76 0.82 2.13", "C 2.13 -0.65 2.36", "C 1.06 -1.41 1.57", "N -0.10 -0.47 1.44", "C 0.25 0.78 2.17", "H 2.19 1.49 2.88", "H 2.10 1.14 1.14", "H 3.14 -0.89 2.02", "H 2.06 -0.89 3.42", "H 1.41 -1.67 0.56", "H 0.77 -2.34 2.07", "H -0.11 0.75 3.21", "H -0.23 1.64 1.68"], "nearest_atoms_of_the_slab": ["H 0.00 0.00 0.00", "H 0.12 2.51 -0.61", "O 3.87 0.40 -0.49", "O 0.15 0.42 -0.96", "H 3.70 -0.55 -0.51", "O -1.43 -0.89 -2.71", "H -5.29 -3.73 -0.49", "O -2.77 1.30 -2.43", "H -2.41 3.36 -0.56", "O -0.21 -4.22 -1.86", "O -5.51 -2.79 -0.54", "O -3.92 -1.05 -1.87", "O 0.90 -1.82 -2.29", "O -0.09 3.46 -0.58", "O -2.79 -4.37 -2.32", "O -1.81 -5.96 -0.54", "O -3.32 3.40 -0.88", "Si 0.07 -0.42 -2.32", "O 4.04 -2.89 -0.86", "Si -2.90 -0.26 -2.85", "Si -1.47 -5.23 -1.95", "Si -3.57 2.70 -2.33", "Si -5.19 -2.05 -1.96", "H -4.13 -6.10 -0.55", "O 2.63 1.96 -2.29", "Si 3.98 1.13 -1.93", "Si 0.82 -3.36 -2.78", "H 4.95 -2.86 -0.52"]}}, "orbital_levels_from_the_vacuum_eV": {"about": "A thin slab's edges differ from a thick crystal's, and may be those of either face. An empty level within 1.2 eV of the vacuum is left out.", "r²SCAN+rVV10": {"clean_slab_over_the_whole_zone": {"highest_filled": -8.31, "lowest_empty": -1.59}, "free_adsorbate": {"highest_filled": -4.74}, "with_the_adsorbate_on_the_mesh": {"highest_filled": -5.88, "shares_of_those_on_the_adsorbate": [0.8]}}, "HSE06": {"clean_slab_over_the_whole_zone": {"highest_filled": -9.17, "lowest_empty": -1.4}, "free_adsorbate": {"highest_filled": -5.45}, "with_the_adsorbate_on_the_mesh": {"highest_filled": -6.57, "shares_of_those_on_the_adsorbate": [0.81]}}}, "runs_below": "They are those on the slab with its adsorbate, and any that ran out of memory. The references' had like inputs, and are left out with their warnings. The first steps were stopped after six on purpose, which the DFT code can call a failure.", "run_times": ["run in the DFT code that needed more memory, 5 runs: 47 to 112 s each on 8 vCPUs (AMD EPYC).", "relaxations with a learned potential, and not DFT (138 atoms): 50 s on one shared H100.", "search for poses with the learned potential PET-MAD-S 1.6.0 and D3 (138 atoms): 2,169 s on 16 vCPUs (AMD EPYC).", "r²SCAN+rVV10 first steps from several poses in the DFT code, 3 runs (138 atoms): 206 to 426 s each on 8 vCPUs (AMD EPYC).", "r²SCAN+rVV10 relaxation, 5 runs (138 atoms): 165 to 497 s each on 8 vCPUs (AMD EPYC).", "r²SCAN+rVV10 single point, 3 runs (138 atoms): 87 to 141 s each on 16 vCPUs (AMD EPYC).", "rev-vdW-DF2 and RPBE single points (138 atoms): 67 s on 8 vCPUs (AMD EPYC).", "HSE06 single point (138 atoms): 15 s on one H200.", "ωB97M-V single point (138 atoms): 22 s on one H200."]}